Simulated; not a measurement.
{"step": "Cu(hfac)(cod)* → Cu(cyclo[CCH2CH2CHCHCH2CH2CH])(hfac)* + H*", "covered_by": "CH3*, 7 in the cell, or 3.8 a nm²", "abbreviations": {"cod": "1,5-cyclooctadiene, C8H12", "hfac": "hexafluoroacetylacetonate, C5HO2F6"}, "face": "θ-CuAl₂(001)", "about": "Part of a network of reactions for the thermal atomic layer deposition of CuAl2 on itself. The slab was cut from the crystal at rev-vdW-DF2's lattice (a = 6.044, c = 4.870 Å), and is 7.1 Å thick, with its lowest 55% of atoms held and Al outermost. In rev-vdW-DF2 it had the lowest surface energy of 29 endings of 9 low-index faces that aren't polar, each in its smallest cell, at chemical potentials midway between those of the film's equilibria with its two neighbouring solids. In rev-vdW-DF2's tests of this slab with Cl, CO and an adatom, a finer k-mesh than the energies' moved an energy of adsorption by up to 0.07 eV (5.8%), a wider cell (where the site was the same) by 0.02 eV (1.8%), and more held layers by 0.10 eV (8.0%), where the percentages are of those energies' mean size. The film is taken to be this form of the crystal, though it may grow in another, or be amorphous.", "method": "Plane-wave PAW DFT in our DFT code. rev-vdW-DF2 made the structures and vibrations, from starts that learned potentials proposed, and r²SCAN+rVV10, optB88-vdW and RPBE are single points on those structures. optB88-vdW is close kin to rev-vdW-DF2, so their agreement shows little. RPBE has no dispersion, so it binds large fragments too weakly, to the slab and to each other. A star marks what is adsorbed. Energies are electronic, with no zero-point energy unless they say so. PET-MAD ran with D3 dispersion. The slab is Al80Cu30, with its lowest 60 atoms held, in a cell of 1.83 nm² by 27.5 Å, with a dipole correction. Its k-mesh is 2×2 shifted for structures and 3×3 for energies, which are extrapolated from a Gaussian smearing of 0.2 eV. Each energy had a search for lower electronic states. rev-vdW-DF2's also tested for a magnet, and the other methods have spin only where it found one. In a bond or a structure the slab's atoms are marked (s) and the layer's (l), and z is from the slab's highest atom under the layer alone. Atoms count as bonded within 1.22 times the sum of their covalent radii plus 0.1 Å, and hollows of different stacking aren't told apart. Wavenumbers are with the slab held still, so by the reduced mass the stretch of a bond to one of its atoms is too low, by up to about half where that atom is much the lighter. The layer is held still too, so the stretch of a heavy atom's bond to one of its light atoms can be several times too low. The layer's copies are spectators, and whatever the equation names is added to them. Every structure has that same count, which stay whole on the slab but are arranged anew, and its energy is taken against the layer alone, as its own search arranged it, which needn't be the lowest way. What is added can squeeze the spectators into the rest of a small cell, which can cost more than on a wide face at this coverage. Only a metal atom that is added, bare or in a complex, may bond to spectators, and not if one of its ligands is their like. Any other bond to one counts as another species, and so as another step. Whether such a layer would form, or last at a process's temperature, isn't tested here. Each reactant and product is at its lowest found, in a cell of its own with the whole layer. But Cu(hfac)(cod)* was sought by landing the free molecule, so a lower form may lie behind a barrier. A path may pass through such a form, and the values still count from the given one.", "the_layer_alone_in_rev-vdW-DF2": {"copies_by_their_bonds": {"C to 1 Al": 7}, "it_rebuilds_the_face": "It moves atoms of the slab by up to about 0.9 Å."}, "search": "The learned potential PET-MAD began 18 scans and 40 guesses with the bonds half made, tried tops in 112 further arrangements of the spectators, and refined the lowest. A further search put DFT's top on the clean face among the spectators. Another search began from a low pose of Cu(hfac)(cod)* that DFT had relaxed, and DFT also tried pulling that apart. DFT tried only the lowest few paths, and a lower one may exist. Moves between sites, of the spectators too, are taken to be faster than the step.", "known_errors": ["Against 15 barriers of small molecules on Ru, Rh, Ir and NiAl, derived from measurements (three are those of functionals that match molecular beams, one of them RPBE), the mean absolute error was 0.41 eV (46% of the mean size) in rev-vdW-DF2, 0.50 (55%) in r²SCAN+rVV10, 0.35 (39%) in optB88-vdW and 0.16 (18%) in RPBE. On average rev-vdW-DF2 put the 7 from the gas 0.56 eV (77%) too low, the 5 splittings on the surface 0.29 eV (31%) too low and the 3 recombinations 0.28 eV (22%) too high. In rev-vdW-DF2, 29 differences between them of over 0.2 eV (0.87 on average) were 58% off, and 86% had the right sign. So rev-vdW-DF2 missed our pass mark (0.2 eV and 25%, with differences under 50% off and 85% right in sign). RPBE met it. Trends between faces are barely tested. No measured case had a halogen, a precursor or a large ligand, or was on Mo or a silicide.", "In all 26 whole reactions that were checked against tabulated enthalpies (of metal halides, carbonyls and RuO₄), all four methods put the way from the gaseous precursor to the film too far uphill, by a mean 1.6 to 1.9 eV a molecule (47% to 57% of the mean size). Their spread doesn't show this error, and how it's shared among the steps is unknown.", "That check is of clean faces. Among spectators only two values were checked, water's binding among O on Ru and CO's barrier to burning among O on Rh (with 0.44 of a layer, against the measured 0.5), and the mean absolute error was 0.18 eV (20% of the mean size) in rev-vdW-DF2, 0.33 (37%) in r²SCAN+rVV10, 0.18 (21%) in optB88-vdW and 0.27 (30%) in RPBE. These are too few for a pass.", "A lower arrangement may exist. A fragment that is no step's reactant has seldom had such a start.", "Of 161 random states and tops on covered faces, a search twice as long from another seed found one lower by over 0.1 eV for 29 (18%), by 1.12 eV at most, and only a higher one for 25. It found one for 1 of the 2 that had none.", "In 14 random cases with no spin in the narrower cells, VASP's r²SCAN+rVV10 gave the saddles' heights over their two ends within 0.008 eV of this program's on average (1.0% of their mean size), and 0.04 eV at worst."], "outcome": "The top is a saddle that was converged on DFT's forces, with a negative curvature along its mode. DFT relaxations from its two sides gave the structures before and after it. Those could stop at 0.05 eV/Å, so either may be a shelf and no true minimum.", "top_above_the_reactants_eV": {"covered": {"rev-vdW-DF2": 1.33, "r²SCAN+rVV10": 1.31, "optB88-vdW": 1.4, "RPBE": 1.63, "range": "0.32 eV, 23% of their mean size (0.09 eV without RPBE)"}}, "top_above_the_free_molecule_eV": {"covered": {"rev-vdW-DF2": -2.03, "r²SCAN+rVV10": -2.39, "optB88-vdW": -2.42, "RPBE": 1.35, "range": "3.77 eV, 184% of their mean size (0.39 eV without RPBE)", "signs": "differ, but only by RPBE's"}}, "entrance": "PET-MAD pressed the molecule through the layer onto the slab and lifted it off in several ways, and DFT relaxed only the highest point of the lowest one or two, with the height of its centre held and springs that keep its bonds from stretching far, which can raise it. A point whose layer then moved by over 0.8 Å is passed over, so the easiest way in may be lower. It lay 3.3 Å from the slab, and at -0.58 eV against the free molecule in rev-vdW-DF2. So no clear barrier over the gas was seen, but the potential may hide one further in. The layer moved by up to 0.5 Å in that relaxation, so a point further in may lie higher.", "rates": {"about": "By transition-state theory, at kT/h over the highest in free energy of the top and the two sides, with no tunnelling, diffusion or count of equivalent paths. Where two fragments meet, a constant is per site, and is to be multiplied by both coverages. The adsorbate's atoms vibrate harmonically on a rigid slab, with imaginary modes and those under 50 cm⁻¹ raised to that, which understates the entropy of what is loosely bound. They leave out the layer's own vibrations and the entropy of its arrangements. The products apart have no energy here, so no rise to them is counted.", "°C": [200, 300, 400], "forward": {"rev-vdW-DF2_zero_point_change_to_the_top_eV": -0.18, "rev-vdW-DF2_prefactor_over_the_top_at_300_°C_per_s": "1.4e+12", "log10_rate_constant_per_s": {"rev-vdW-DF2": [-0.1, 2.1, 3.6], "r²SCAN+rVV10": [0.1, 2.2, 3.7], "optB88-vdW": [-0.9, 1.4, 3.1], "RPBE": [-3.3, -0.6, 1.4], "range": [3.4, 2.8, 2.3], "range_without_RPBE": [1.0, 0.8, 0.6]}}, "from_the_gas": {"about": "Of an ideal gas that is trapped at every collision, and then either leaves or takes this step, on 15 sites a nm². It assumes a free way to where the path begins, which may be a ready hole in the layer, so the real chance may be orders of magnitude lower.", "collisions_per_site_and_s_at_10_Pa": [4100.0, 3800.0, 3500.0], "log10_chance_per_collision_if_the_way_in_is_free": {"rev-vdW-DF2": [0.0, 0.0, 0.0], "r²SCAN+rVV10": [0.0, 0.0, 0.0], "optB88-vdW": [0.0, 0.0, 0.0], "RPBE": [-20.3, -18.0, -16.3], "range": [20.3, 18.0, 16.3], "range_without_RPBE": [0.0, 0.0, 0.0]}}}, "in_rev-vdW-DF2": {"apart": {"Cu(hfac)(cod)*": "Cu to 2 Al; O to 1 Al (×2); C to 1 Al"}, "along_the_path": {"before": {"eV_against_the_top_on_the_structures_mesh": -1.32, "parting_C12–H13_Å": 1.1, "bonded": "Cu to 2 Al; O to 1 Al (×2); C to 1 Al"}, "top": {"eV_against_the_top_on_the_structures_mesh": 0.0, "parting_C12–H13_Å": 1.6, "bonded": "Cu to 2 Al; C to 1 Al (×2); H to 1 Al; O to 1 Al (×2)"}, "after": {"eV_against_the_top_on_the_structures_mesh": -0.7, "parting_C12–H13_Å": 3.06, "bonded": "Cu to 1 Al; C to 1 Al (×2); H to 2 Al; O to 1 Al (×2)"}}, "at_the_top": {"bonds_to_the_slab_Å": {"Cu1–Al(s)": [2.51, 2.69], "C12–Al(s)": [2.1], "H13–Al(s)": [2.01], "O22–Al(s)": [1.84], "C26–Al(s)": [2.2], "O27–Al(s)": [1.81]}, "own_bonds_Å": {"Cu1–C2": 2.21, "Cu1–C4": 2.18, "C2–C4": 1.38, "C4–C6": 1.51, "C6–C9": 1.56, "C9–C12": 1.52, "Cu1–H13": 1.62, "C12–C14": 1.36, "C14–C16": 1.5, "C2–C19": 1.51, "C16–C19": 1.55, "Cu1–O22": 2.2, "O22–C23": 1.37, "C23–C24": 1.35, "C24–C26": 1.47, "Cu1–O27": 2.18, "C26–O27": 1.43, "C26–C28": 1.52, "C28–F29": 1.37, "C28–F30": 1.36, "C28–F31": 1.36, "C23–C32": 1.51, "C32–F33": 1.36, "C32–F34": 1.35, "C32–F35": 1.38}, "bader_charge_e": -2.97, "bader_charges_e": {"Cu1": 0.23, "C2": -0.1, "C4": -0.09, "C6": 0.04, "C9": 0.02, "C12": -0.58, "C14": -0.04, "C16": 0.05, "C19": 0.04, "O22": -1.33, "C23": 0.53, "C24": -0.03, "C26": 0.07, "O27": -1.29, "C28": 1.67, "F29": -0.63, "F30": -0.66, "F31": -0.64, "C32": 1.69, "F33": -0.62, "F34": -0.63, "F35": -0.65}, "work_function_eV": {"the_layer_alone": 4.44, "with_it": 4.19}, "wavenumbers_cm-1": "766i 45 51 61 67 72 76 83 85 91 96 103 106 127 149 152 161 172 195 200 205 236 254 272 288 310 315 334 349 366 378 394 437 453 480 490 498 511 523 551 594 613 645 646 666 680 693 723 731 777 787 808 837 843 846 857 860 900 937 955 962 987 991 1007 1016 1026 1055 1073 1077 1093 1151 1160 1167 1170 1185 1212 1219 1232 1240 1279 1287 1307 1322 1326 1337 1372 1407 1415 1433 1457 1527 1549 1619 2888 2899 2931 2940 2946 2971 2993 3011 3040 3047 3052 3093", "to_the_nearest_spectators_Å": ["H15–H(l) 2.31", "F35–H(l) 2.37", "H25–H(l) 2.38"], "structure_Å": "Cu1 0.00 0.00 1.64; C2 0.20 0.32 3.82; H3 -0.88 0.43 3.99; C4 0.83 1.34 3.15; H5 0.21 2.18 2.83; C6 2.33 1.58 3.16; H7 2.50 2.62 2.87; H8 2.65 1.50 4.21; C9 3.25 0.69 2.27; H10 4.20 0.52 2.81; H11 3.53 1.29 1.39; C12 2.72 -0.65 1.79; H13 1.44 -0.22 0.93; C14 2.28 -1.56 2.69; H15 1.83 -2.50 2.34; C16 2.22 -1.32 4.17; H17 2.40 -2.26 4.72; H18 3.01 -0.62 4.48; C19 0.83 -0.80 4.61; H20 0.13 -1.64 4.61; H21 0.89 -0.46 5.67; O22 -2.19 0.25 1.58; C23 -2.95 -0.62 2.30; C24 -2.80 -1.96 2.38; H25 -3.52 -2.49 3.01; C26 -1.75 -2.80 1.79; O27 -0.57 -2.09 1.41; C28 -1.36 -3.85 2.82; F29 -1.11 -3.33 4.07; F30 -0.23 -4.52 2.48; F31 -2.36 -4.75 3.00; C32 -3.98 0.06 3.17; F33 -3.39 0.99 3.98; F34 -4.66 -0.79 3.97; F35 -4.93 0.75 2.44; Al(s) -0.17 -1.83 -0.33; Al(s) 0.77 0.98 -0.54; Al(s) 3.16 -1.17 -0.20; Al(s) -2.44 0.50 -0.22; Al(s) -2.40 -3.75 -0.08; H(l) 2.64 -4.65 2.13; H(l) -4.12 2.97 2.23; H(l) -5.18 -4.15 2.60"}}, "notes": ["The two faces' tops are bound in unlike ways, so their difference includes a change of path."], "doubts": ["Some of these results are doubtful; see the notes after them."], "notes_on_the_results": {"doubts": ["Cu(hfac)(cod)*, with the layer, moves an atom of the slab by about 0.89 Å, so it doesn't simply lie on the face as that was cut.", "Cu(hfac)(cod)* is 0.20 eV higher in rev-vdW-DF2 in the lowest pose found with no bond past the usual limit.", "In rev-vdW-DF2 1 of 5 starts of Cu(hfac)(cod)* didn't stay as they were. The lowest of those became Cu(cod)* + hfac*, 0.10 eV below the given state, which may be short-lived.", "On PET-MAD 16 of 112 starts of Cu(hfac)(cod)* broke up, so it may split where it reaches the slab, as most of those starts put it in a ready hole in the layer. Its state is only the lowest that stayed whole.", "The top, with the layer, moves an atom of the slab by about 0.86 Å, so it doesn't simply lie on the face as that was cut."]}, "run_times": ["a search for a fragment's layers with the learned potential PET-MAD (210 atoms): 7,570 s on 16 vCPUs (AMD EPYC).", "anneals by molecular dynamics, and relaxations with a learned potential, and not DFT (138 atoms): 51 s on one shared H100.", "relaxations with a learned potential, and not DFT (138 atoms): 1 s on one shared H100.", "rev-vdW-DF2 relaxation of a slab in our DFT code, 5 runs (138 atoms): 138 to 323 s each on 16 vCPUs (AMD EPYC, Intel Xeon).", "rev-vdW-DF2 single point on a slab in our DFT code, with a search for lower electronic states, 4 runs (138 to 173 atoms): 78 to 436 s each on 16 vCPUs (AMD EPYC, Intel Xeon).", "a search for a fragment's poses with the learned potential PET-MAD (145 atoms): 3,083 s on 16 vCPUs (AMD EPYC).", "a search for a step's saddles with the learned potential PET-MAD, 4 runs (145 to 173 atoms): 2,417 to 3,852 s each on 16 vCPUs (AMD EPYC, Intel Xeon).", "a search for a fragment's poses among spectators with the learned potential PET-MAD (173 atoms): 4,825 s on 16 vCPUs (Intel Xeon).", "rev-vdW-DF2 search for a saddle and its ends in our DFT code, with the learned potential PET-MAD choosing the steps, 5 runs (173 atoms): 1,144 to 8,533 s each on 16 vCPUs (AMD EPYC, Intel Xeon).", "r²SCAN+rVV10 single point on a slab in our DFT code, with a search for lower electronic states, 2 runs (138 to 173 atoms): 634 to 703 s each on 16 vCPUs (Intel Xeon).", "optB88-vdW single point on a slab in our DFT code, with a search for lower electronic states, 2 runs (138 to 173 atoms): 90 to 157 s each on 16 vCPUs (AMD EPYC, Intel Xeon).", "RPBE single point on a slab in our DFT code, with a search for lower electronic states, 2 runs (138 to 173 atoms): 76 to 247 s each on 16 vCPUs (AMD EPYC, Intel Xeon).", "rev-vdW-DF2 force constants of an adsorbate by finite differences in our DFT code, 6 runs (173 atoms): 990 to 4,541 s each on 16 vCPUs (AMD EPYC, Intel Xeon)."]}